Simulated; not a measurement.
{"formula": "PbInBr2Cl", "space_group": "Cmcm", "property": "band gap", "method": {"name": "HSE06, without phonons or spin–orbit coupling, but for the values that name the coupling", "program": "dft", "known_error": "In our tests on 56 compounds of Tl, Pb or Bi, HSE06 without spin–orbit coupling missed the measured gap by 0.5 eV on average, and was usually too wide."}, "notes": ["The change that spin–orbit coupling makes to the gap is from HSE06 made self-consistent with it.", "If this is a halide perovskite, its gap with the coupling is far too narrow: in our tests by 0.5 eV with germanium, and in static cubic cells by 1.1 to 2.1 with tin and 1.5 with lead.", "Coordinates of k are in the reciprocal axes of the conventional cell."], "structure": {"cell": {"a": 4.394, "b": 13.906, "c": 10.608}, "sites": [["Pb", "4a", 0, 0, 0], ["In", "4c", 0, 0.2621, 0.25], ["Br", "8f", 0, 0.3567, 0.5573], ["Cl", "4c", 0, 0.9203, 0.25]], "relaxed_in": "r²SCAN+rVV10", "starting_structure": "a calculated one from the Alexandria database"}, "values": {"band_gap_eV": 2.8, "gap_type": "direct", "valence_top_at": "zone-boundary point k = (0, 1, 0)", "conduction_bottom_at": "zone-boundary point k = (0, 1, 0)", "least_direct_gap_eV": 2.8, "band_gap_with_spin_orbit_eV": 2.32, "least_direct_gap_with_spin_orbit_eV": 2.32}, "ground_state": {"method": "r²SCAN+rVV10", "program": "dft", "energy_above_hull_meV_per_atom": 39, "band_gap_eV": 2.38, "band_gap_with_spin_orbit_eV": 1.91, "magnetic_order": "none"}, "notes_on_the_results": {"notes": ["The conduction bands are as low at a point near k = (0, 1, 0.25), to within 0.01 eV."]}, "run_times": {"this_property": ["HSE06 single point with band energies, 2 runs (10 atoms): 11 s (12 k-points, bands at 1 k-point) and 15 s (48 k-points, bands at 4 k-points) on 16 vCPUs (AMD EPYC).", "HSE06+SOC single point with band energies (10 atoms, 12 k-points, bands at 1 k-point): 35 s on 16 vCPUs (AMD EPYC).", "Together these used 16 vCPU-minutes."]}}